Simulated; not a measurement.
{"formula": "La6AlTe2", "space_group": "P-62m", "property": "orbital make-up of the electronic states", "method": {"name": "r²SCAN+rVV10, with Löwdin's projections of the states", "program": "our DFT code", "known_error": "In our tests on 61 crystals, our DFT code and VASP agreed within 0.05 eV on a centre and 1 point on a share nine times in ten, but another choice of orbitals often changes a share by 10 to 60% of itself, and typically moves a centre by 0.1 eV, or by 0.3 for an early metal's d and 0.7 for a metal's p."}, "notes": ["Our DFT code projects the states on free atoms' orbitals, made orthogonal by Löwdin's method, and our own script averages over energy, so counts and shares are approximate.", "The values leave out spin–orbit coupling.", "The remaining notes are on the crystal's structure and ground state.", "r²SCAN+rVV10 can give a metal moments that are too large, or that the real one lacks, and can choose the wrong order."], "caution": "The crystal's structure or ground state is in some doubt; see the notes after the results.", "values": {"filled_shells": null, "shares_at_the_fermi_level_percent": null}, "structure": {"cell": {"a": 8.693, "c": 4.423}, "sites": [["La", "3f", 0.4215, 0, 0], ["La", "3g", 0.7498, 0, 0.5], ["Al", "1a", 0, 0, 0], ["Te", "2d", "1/3", "2/3", 0.5]], "relaxed_in": "r²SCAN+rVV10", "starting_structure": "a calculated one from the Alexandria database"}, "ground_state": {"method": "r²SCAN+rVV10", "program": "our DFT code", "energy_above_hull_meV_per_atom": 35, "magnetic_order": "ferrimagnetic", "kind_of_order_is_decided_in_this_method": false}, "notes_on_the_results": {"notes": ["A run for this analysis departs from the ground state's: a moment differs by 0.20 μB. So one of the two isn't converged, or they are in different states. For that reason its figures, which follow, don't count as the crystal's values. Filled states per atom, of the shells that this analysis covers, with their centre, and in brackets their mean energies around the 10% and the 90% mark: La 5d, 2.3 electrons at −1.51 eV (−4.95 to −0.22); La 4f, 0.1 electrons at −1.21 eV (−4.07 to −0.15); Al 3p, 2.0 electrons at −1.22 eV (−2.05 to −0.42); Te 5s, 1.6 electrons at −12.14 eV (−12.28 to −12.02); Te 5p, 4.2 electrons at −4.02 eV (−4.59 to −3.10). Energies are from the Fermi level, and states are counted down to −12 eV, or −17 for La 5d, Al 3p, Te 5s and Te 5p. A shell may have gaps between its marks, and a little weight in a distant band can pull either one far out. The d shell of La is wide enough to take in part of its neighbours' states, so its count can be too high. The f shell of La is empty in the free atom, so what is counted in it is mixed in from other states, and depends much on the projection.", "A run for this analysis departs from the ground state's: a moment differs by 0.20 μB. So one of the two isn't converged, or they are in different states. For that reason its figures, which follow, don't count as the crystal's values. States at the Fermi level, per eV and per atom of each element: La 5d 0.856, La 4f 0.073, Al 3p 0.247, Te 5s 0.009 and Te 5p 0.060. So the states there are 77% La 5d, 7% La 4f, 4% Al 3p, 2% Te 5p and 11% in other orbitals. The d shell of La is wide enough to take in part of its neighbours' states, so its share can be too high. The f shell of La is empty in the free atom, so its share depends much on the projection. All the states, of both spins, per eV and atom: 0.742 at the Fermi level. Below it they average 0.946 over 0.3 eV and 0.964 over 1.5 eV, and above it 0.885 and 1.271. Within 1.5 eV of the Fermi level, and averaged over about 0.1 eV, that density is highest (2.48) at the upper end of that range. It is lowest (0.74) at the lower end of that range.", "The remaining notes are on the crystal's structure and ground state.", "The magnetic order is undecided, since the lowest states are too close to rank with confidence.", "In its magnetic order, a distortion strains the crystal by up to 0.3% and shifts atoms by up to 0.05 Å, which is averaged out in the structure that is given."]}, "run_times": {"this_property": ["Our DFT code, r²SCAN+rVV10 single point with density of states, 2 runs (9 atoms, 1,215-point k-mesh for the density of states, spin-polarised): 3.2 min (200 k-points) and 4.2 min (588 k-points) on 16 vCPUs (AMD EPYC)."]}}